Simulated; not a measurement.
{"formula": "LaAg(SeO4)2", "space_group": "P-3m1", "property": "band gap", "method": {"name": "HSE06, without phonons or spin–orbit coupling, but for the values that name the coupling", "program": "dft", "known_error": "In our tests on crystals other than halides to which it gave 4 to 6 eV, HSE06 missed 14 measured band gaps by 0.4 eV on average, nearly always too narrow, and 28 edges of absorption by as much, either way."}, "caution": "The crystal's structure or ground state is in some doubt; see the notes after the results.", "structure": {"cell": {"a": 5.761, "c": 6.978}, "sites": [["Ag", "1a", 0, 0, 0], ["La", "1b", 0, 0, 0.5], ["Se", "2d", "1/3", "2/3", 0.1852], ["O", "2d", "1/3", "2/3", 0.9552], ["O", "6i", 0.1791, 0.8209, 0.2741]], "relaxed_in": "r²SCAN", "starting_structure": "a calculated one from the Alexandria database"}, "values": {"band_gap_eV": 4.62, "gap_type": "direct", "valence_top_at": "Γ", "conduction_bottom_at": "Γ", "least_direct_gap_eV": 4.62, "band_gap_with_spin_orbit_eV": 4.55}, "ground_state": {"method": "r²SCAN", "program": "dft", "energy_above_hull_meV_per_atom": 71, "band_gap_eV": 3.26, "magnetic_order": "none"}, "notes_on_the_results": {"notes": ["The gap with spin–orbit coupling is HSE06's, less the 0.07 eV that the coupling takes from the gap in r²SCAN on this structure.", "The remaining notes are on the crystal's structure and ground state.", "The crystal lies 71 meV per atom above another structure of this formula, one built by analogy with a form of NaPrSe₂O₈, in space group P-1."]}, "run_times": {"this_property": ["HSE06 single point with band energies (12 atoms, 36 k-points, bands at 3 k-points): 15 s on 16 vCPUs (AMD EPYC).", "r²SCAN+SOC single point with band energies (12 atoms, 4×4×4 k-mesh, with a search for the band edges over many further k-points): 9 s on 16 vCPUs (AMD EPYC).", "Together these used 6.4 vCPU-minutes.", "Of these, the runs added for a study of the band edges with spin–orbit coupling (methods run: r²SCAN+SOC) used 2.4 vCPU-minutes.", "A calculation may also rest on runs that weren't added for it."]}}